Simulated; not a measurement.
{"material": "amorphous SiO₂/largely crystalline HfO₂ with an oxide layer of Sr, at 3.6×10¹⁴ cations/cm²", "family": "thinner and thicker dipole layers between amorphous silica and largely crystalline hafnia", "design": {"dopant": "Sr", "codopant": null, "share": 50, "cations": 4}, "added_cations_1e14_per_cm2": {"Sr": 3.63}, "method": "Learned potentials made this structure. NEP89 quenched the two films, and PET-MAD relaxed them, and then, with every mass set to 25 u, melted the middle of the stack at 5000 K, held it at 3200 K for 4.5 ps, cooled it to 1400 K in 9 ps and then to 100 K, and relaxed it. r²SCAN at 500 eV (PAW, Γ point, dipole correction) then relaxed it for up to 12 steps, towards 0.12 eV/Å. Atoms tagged 0 stayed where the potentials put them, and those tagged 2 moved as one body. The undoped stacks' and crystalline oxides' values were calculated beforehand in the DFT code, with the same PAW files. A threshold shift is the vacuum step of a blank, which is the same stack with a layer of HfO₂, less this stack's. The blank's layer has as many cations as this one. What HSE06 adds to the blank is taken from a blank with eight. No cell was tested for whether bonds still join the silica to the hafnia.", "check_against_measurements": "At this dose the method failed its check. With La, Al and Y, mean shifts from the blank were 0.165 V off, where predicting no shift gives 0.166, though the three came out in the measured order. From the stack with no layer, which wasn't the check's zero, they were 0.05 V off. The measured values were interpolated or scaled from other doses, and the other elements and quantities are unchecked at this one. Measured with Sr alone, in other stacks: the most negative of five caps of unknown dose (Kirsch et al., Applied Physics Letters, 2008), whose shifts were 0.25 to 0.6 V in size (Sivasubramani et al., VLSI Symposium 2007).", "limits": "There is no silicon channel, gate metal or fixed charge, and the layer was put at the interface by hand. The potentials have no explicit long-range electrostatics. PET-MAD's energies favour large dipoles more than r²SCAN's do, so it probably exaggerates differences between layers. The slab's free faces can set its gap. The melt's height is fixed by an assumed volume for each oxide, which the added thickness mostly repeats.", "note": "This is one small glass. Its step scatters from glass to glass by 0.6 to 1.2 V, depending on the layer, so only the mean of many is a prediction. A state's shares are as the DFT code divides it among the atoms, and another division would give other shares.", "zero_of_the_shifts": "The blank only adds HfO₂ to HfO₂, which should shift nothing, yet its vacuum step lies 0.21 ± 0.05 V from that of the stack with no layer, for an unknown cause. So the zero of these shifts is unsure by about that much, and those from the blank were mostly more negative than the measured ones.", "threshold_shift_of_all_cells_V": {"mean": -0.639, "standard_error": 0.076, "cells": 128, "mean_from_the_stack_with_no_layer": -0.425}, "r2SCAN": {"vacuum_step_hafnia_less_silica_eV": -0.919, "slab_gap_eV": 4.02, "highest_filled_state_shares": {"O": 0.95, "Si": 0.0, "Hf": 0.05, "Sr": 0.0}, "lowest_empty_state_shares": {"O": 0.39, "Si": 0.01, "Hf": 0.6, "Sr": 0.0}, "threshold_shift_V": -0.544, "largest_force_left_eV_per_angstrom": 0.109, "dopants": {"Sr": {"effective_coordination_number": 4.49, "oxygen_bond_angstrom": 2.487, "share_of_its_oxygens_on_Si": 0.47, "share_of_its_oxygens_on_Hf": 0.65}}, "Si_O_Si_bridges": 43, "oxygens_on_one_Si": 10, "O_O_bonds": 0}, "structure_from_the_learned_potentials": {"cell_angstrom": [10.5, 10.5, 28.0], "elements": "O Si O Si O O Si Si O Si O Si O O O O Si O O O O Si Si O O O Si O O O O O Si O O O O Si O O O O Si O O Si Si Si O O O Si O O Si O O O O O O Si Si O O O O O Si Si Si Si O O O O O Hf O Hf O Hf O O O O Hf O O O Hf O O O Hf Hf O O O O O Hf O O O Hf O O O O O Hf Hf Hf Hf Hf Hf O O Hf O O O O Hf Hf O Hf O O Hf O Hf O O O O Hf Hf Hf O O O O Sr Sr O O O Sr Sr O", "tags": "11000111100000111010100001100110101010001001010000001100100111111111110012121112111122121221121111122122122212211212212221221212222211112212121111111111", "positions_angstrom": [[2.585, 0.323, 13.538], [6.866, 3.866, 10.839], [5.775, 4.204, 5.719], [0.482, 7.724, 6.363], [7.397, 4.171, 7.729], [3.006, 3.406, 10.041], [5.371, 0.008, 10.898], [2.415, 7.233, 16.209], [7.398, 3.714, 12.366], [7.151, 4.893, 6.282], [1.87, 5.605, 8.598], [2.647, 4.184, 8.608], [4.549, 8.046, 6.62], [10.038, 4.964, 7.594], [7.144, 2.619, 9.842], [7.489, 5.175, 10.144], [6.651, 6.516, 9.862], [0.224, 9.252, 5.818], [7.823, 7.621, 9.691], [6.677, 8.81, 7.733], [4.938, 1.554, 11.37], [1.114, 0.074, 6.271], [10.056, 5.0, 5.963], [2.691, 8.866, 8.524], [0.391, 0.531, 7.639], [9.638, 5.097, 12.521], [4.11, 3.06, 11.202], [0.072, 7.45, 7.938], [1.223, 1.496, 5.49], [10.451, 6.098, 10.209], [1.335, 1.454, 11.634], [8.544, 4.627, 5.458], [3.077, 9.056, 10.05], [0.797, 4.043, 5.482], [3.63, 3.463, 12.686], [3.434, 2.932, 5.774], [6.792, 10.142, 10.12], [5.918, 7.465, 7.252], [4.088, 4.281, 7.873], [10.306, 6.548, 5.48], [2.153, 6.976, 14.664], [8.363, 1.619, 7.824], [0.286, 5.98, 8.619], [0.336, 3.658, 10.643], [2.669, 10.062, 6.324], [8.865, 3.75, 13.092], [9.507, 0.617, 8.446], [7.537, 9.067, 9.079], [5.611, 6.534, 8.544], [2.092, 7.518, 6.311], [8.942, 9.605, 8.551], [4.738, 3.371, 6.676], [9.602, 2.391, 12.494], [9.82, 1.267, 9.931], [7.131, 2.637, 8.214], [1.788, 3.089, 7.736], [7.088, 2.769, 16.617], [5.706, 2.26, 7.447], [6.842, 6.506, 6.314], [4.494, 6.937, 13.292], [4.218, 10.181, 9.843], [0.0, 2.14, 11.098], [4.791, 7.753, 11.947], [5.242, 9.374, 12.118], [5.289, 4.115, 10.851], [6.029, 6.935, 11.29], [3.665, 7.727, 10.774], [1.929, 9.526, 11.06], [1.575, 10.478, 12.342], [0.4, 5.091, 11.428], [1.808, 2.898, 6.098], [3.081, 8.616, 6.958], [8.949, 7.832, 18.157], [1.903, 8.969, 22.538], [8.878, 0.117, 18.885], [5.403, 8.967, 22.534], [6.717, 7.984, 16.713], [0.057, 6.527, 18.4], [8.84, 5.373, 18.85], [3.654, 2.57, 22.1], [10.216, 0.061, 16.625], [3.606, 1.526, 18.352], [3.691, 3.043, 16.835], [4.073, 0.385, 16.712], [3.656, 4.039, 20.709], [7.156, 4.038, 20.718], [5.528, 3.981, 16.936], [1.912, 6.526, 22.482], [1.911, 5.58, 18.911], [0.153, 4.042, 20.721], [7.153, 2.565, 22.104], [1.174, 7.69, 17.138], [5.403, 0.104, 18.93], [8.903, 6.525, 22.489], [3.805, 6.652, 18.494], [0.157, 1.24, 18.296], [3.697, 8.074, 16.844], [3.031, 5.764, 16.737], [4.933, 4.681, 15.035], [1.907, 3.718, 22.53], [7.158, 1.313, 20.518], [5.312, 9.401, 17.344], [3.662, 6.567, 20.523], [0.146, 1.316, 20.523], [0.048, 5.21, 16.886], [5.406, 5.156, 21.006], [0.151, 9.288, 20.724], [7.156, 6.566, 20.527], [8.85, 3.772, 14.683], [3.652, 9.287, 20.717], [8.902, 3.716, 22.538], [8.901, 3.894, 16.855], [1.782, 3.98, 16.933], [3.655, 7.818, 22.11], [3.192, 5.149, 13.845], [0.153, 7.821, 22.117], [8.904, 5.157, 21.013], [1.901, 0.197, 18.863], [5.405, 1.273, 22.47], [7.154, 7.818, 22.114], [3.652, 1.312, 20.518], [8.906, 2.617, 18.418], [7.156, 9.285, 20.719], [5.405, 6.523, 22.483], [8.696, 9.252, 16.714], [0.152, 2.569, 22.108], [1.834, 2.657, 18.47], [5.404, 10.401, 21.0], [0.156, 6.568, 20.532], [8.902, 8.969, 22.542], [1.902, 10.405, 21.006], [5.401, 3.715, 22.53], [7.176, 6.738, 18.322], [0.22, 9.914, 12.991], [5.456, 2.605, 18.553], [7.249, 5.346, 16.794], [1.902, 1.277, 22.474], [8.902, 10.405, 21.007], [7.191, 1.466, 18.36], [1.907, 5.158, 21.008], [8.834, 8.248, 15.061], [8.9, 1.274, 22.481], [0.153, 2.676, 16.609], [5.314, 5.34, 18.605], [6.674, 6.59, 14.706], [0.081, 7.643, 13.581], [1.675, 5.524, 12.293], [7.052, 0.007, 16.869], [5.386, 7.889, 18.813], [4.047, 1.796, 14.578], [0.264, 1.324, 14.608], [2.082, 3.887, 14.904]]}, "structure_after_r2SCAN": {"cell_angstrom": [10.5, 10.5, 28.0], "elements": "O Si O Si O O Si Si O Si O Si O O O O Si O O O O Si Si O O O Si O O O O O Si O O O O Si O O O O Si O O Si Si Si O O O Si O O Si O O O O O O Si Si O O O O O Si Si Si Si O O O O O Hf O Hf O Hf O O O O Hf O O O Hf O O O Hf Hf O O O O O Hf O O O Hf O O O O O Hf Hf Hf Hf Hf Hf O O Hf O O O O Hf Hf O Hf O O Hf O Hf O O O O Hf Hf Hf O O O O Sr Sr O O O Sr Sr O", "tags": "11000111100000111010100001100110101010001001010000001100100111111111110012121112111122121221121111122122122212211212212221221212222211112212121111111111", "positions_angstrom": [[2.41, -0.095, 13.308], [6.698, 3.884, 10.795], [5.775, 4.204, 5.719], [0.482, 7.724, 6.363], [7.397, 4.171, 7.729], [2.915, 3.34, 10.002], [5.323, 0.01, 10.893], [1.824, 7.012, 15.849], [7.181, 3.738, 12.327], [7.151, 4.893, 6.282], [1.87, 5.605, 8.598], [2.647, 4.184, 8.608], [4.549, 8.046, 6.62], [10.038, 4.964, 7.594], [7.071, 2.638, 9.833], [7.358, 5.206, 10.175], [6.556, 6.568, 9.916], [0.224, 9.252, 5.818], [7.762, 7.65, 9.778], [6.677, 8.81, 7.733], [4.918, 1.561, 11.374], [1.114, 0.074, 6.271], [10.056, 5.0, 5.963], [2.691, 8.866, 8.524], [0.391, 0.531, 7.639], [9.504, 4.991, 12.433], [3.992, 3.013, 11.188], [0.072, 7.45, 7.938], [1.223, 1.496, 5.49], [10.348, 6.055, 10.176], [1.165, 1.441, 11.726], [8.544, 4.627, 5.458], [2.948, 9.105, 10.054], [0.797, 4.043, 5.482], [3.411, 3.278, 12.643], [3.434, 2.932, 5.774], [6.713, 10.142, 10.069], [5.918, 7.465, 7.252], [4.088, 4.281, 7.873], [10.306, 6.548, 5.48], [1.614, 6.825, 14.294], [8.363, 1.619, 7.824], [0.286, 5.98, 8.619], [0.152, 3.566, 10.521], [2.669, 10.062, 6.324], [8.659, 3.693, 13.005], [9.507, 0.617, 8.446], [7.537, 9.067, 9.079], [5.611, 6.534, 8.544], [2.092, 7.518, 6.311], [8.942, 9.605, 8.551], [4.738, 3.371, 6.676], [9.362, 2.334, 12.402], [9.744, 1.164, 9.95], [7.131, 2.637, 8.214], [1.788, 3.089, 7.736], [6.594, 2.387, 16.275], [5.706, 2.26, 7.447], [6.842, 6.506, 6.314], [4.34, 7.029, 13.373], [4.09, 10.236, 9.918], [-0.146, 2.089, 11.09], [4.649, 7.821, 12.037], [5.205, 9.425, 12.142], [5.124, 4.121, 10.83], [5.851, 6.969, 11.306], [3.486, 7.845, 10.902], [1.597, 9.568, 10.763], [1.313, 10.34, 12.163], [0.257, 4.966, 11.331], [1.808, 2.898, 6.098], [3.081, 8.616, 6.958], [8.393, 7.435, 17.781], [1.33, 8.502, 22.122], [8.305, -0.352, 18.451], [4.831, 8.5, 22.118], [6.214, 7.601, 16.337], [-0.499, 6.184, 18.016], [8.311, 4.947, 18.458], [3.082, 2.103, 21.684], [9.687, -0.274, 16.228], [3.068, 1.116, 17.958], [3.152, 2.697, 16.496], [3.575, 0.034, 16.295], [3.084, 3.572, 20.293], [6.583, 3.571, 20.302], [5.025, 3.59, 16.643], [1.34, 6.059, 22.066], [1.382, 5.128, 18.462], [-0.42, 3.575, 20.306], [6.58, 2.098, 21.689], [0.587, 7.388, 16.808], [4.853, -0.341, 18.511], [8.33, 6.058, 22.074], [3.251, 6.285, 18.094], [-0.384, 0.836, 17.931], [3.093, 7.788, 16.544], [2.447, 5.484, 16.241], [4.5, 4.392, 14.832], [1.334, 3.251, 22.114], [6.585, 0.846, 20.102], [4.777, 9.007, 16.904], [3.089, 6.1, 20.108], [-0.427, 0.849, 20.108], [-0.476, 4.874, 16.549], [4.834, 4.69, 20.59], [-0.422, 8.821, 20.308], [6.584, 6.099, 20.111], [8.469, 3.7, 14.561], [3.079, 8.82, 20.301], [8.329, 3.25, 22.122], [8.377, 3.566, 16.677], [1.252, 3.644, 16.688], [3.082, 7.352, 21.695], [2.721, 4.886, 13.845], [-0.42, 7.354, 21.702], [8.331, 4.691, 20.598], [1.344, -0.249, 18.447], [4.832, 0.807, 22.054], [6.581, 7.351, 21.698], [3.08, 0.846, 20.102], [8.345, 2.181, 18.15], [6.583, 8.818, 20.304], [4.832, 6.056, 22.068], [8.174, 8.908, 16.348], [-0.421, 2.103, 21.692], [1.323, 2.242, 18.165], [4.832, 9.934, 20.585], [-0.417, 6.101, 20.116], [8.329, 8.502, 22.126], [1.329, 9.938, 20.591], [4.828, 3.248, 22.115], [6.617, 6.382, 17.951], [-0.101, 9.853, 12.734], [4.919, 2.171, 18.202], [6.704, 4.956, 16.517], [1.329, 0.811, 22.059], [8.329, 9.938, 20.592], [6.649, 1.036, 17.96], [1.334, 4.691, 20.592], [8.371, 7.903, 14.699], [8.327, 0.808, 22.065], [-0.373, 2.353, 16.391], [4.715, 4.941, 18.241], [6.41, 6.133, 14.356], [-0.406, 7.572, 13.157], [1.586, 5.311, 12.105], [6.506, -0.362, 16.41], [4.832, 7.485, 18.408], [3.942, 1.356, 14.226], [0.017, 1.138, 14.399], [1.484, 3.586, 14.616]]}, "run_times": ["melt and quench of 2 cells with the learned potential PET-MAD, 64 runs (152 atoms): 2,214 to 6,472 s each on 4 vCPUs (AMD EPYC, Intel Xeon).", "r²SCAN relaxation, 128 runs (152 atoms): 79 to 532 s each on 16 vCPUs (AMD EPYC, Intel Xeon).", "HSE06 single point, 4 runs (152 atoms): 392 to 471 s each on 16 vCPUs (AMD EPYC)."]}